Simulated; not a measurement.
{"formula": "Ca6Cu2Zn", "space_group": "Immm", "property": "Bader charges", "method": {"name": "r²SCAN, with Bader's analysis of the density", "program": "our DFT code", "known_error": "In our tests on over 100 crystals, our DFT code's and VASP's mean charges of an element differed by 0.01 e in the median, and by about 0.3 e at most, in perchlorates, where our DFT code's match a calculation with all the electrons."}, "notes": ["Sites are numbered by element in the order of the structure's list, and are given only where an element's atoms differ by 0.05 e or more.", "A Bader charge is not an oxidation state: in a salt it's usually smaller, and in an alloy it also counts how the atoms share the space.", "Our own script averages the atoms' charges, and gives any maximum of the density on a bond between two like atoms of a non-metal or metalloid to those atoms.", "Electrons between the atoms, as in an electride, count as an atom's unless the density has a maximum there."], "caution": "Some of these results are doubtful; see the notes after them.", "values": {"mean_charges_e": {"Ca": null, "Cu": -1.84, "Zn": -2.31}, "charges_of_unlike_sites_e": {"Cu1": -1.81, "Cu2": -1.88, "Zn1": -2.42, "Zn2": -2.2}, "mean_basin_volumes_Å3": {"Ca": 19.5, "Cu": 38.7, "Zn": 55.7}, "electrons_outside_the_atoms_per_formula_unit": null}, "structure": {"cell": {"a": 9.755, "b": 10.111, "c": 10.737}, "sites": [["Ca", "8l", 0, 0.305, 0.2342], ["Ca", "8m", 0.1991, 0, 0.1736], ["Ca", "8n", 0.283, 0.3191, 0], ["Cu", "4g", 0, 0.127, 0], ["Cu", "4i", 0, 0, 0.3867], ["Zn", "2b", 0, 0.5, 0.5], ["Zn", "2d", 0.5, 0, 0.5]], "relaxed_in": "r²SCAN", "starting_structure": "a calculated one from the Alexandria database"}, "ground_state": {"method": "r²SCAN", "program": "our DFT code", "energy_above_hull_meV_per_atom": 41, "magnetic_order": "ferromagnetic"}, "notes_on_the_results": {"notes": ["The density has maxima away from the nuclei, whose 0.87 electrons per formula unit belong to no atom.", "Some are so faint that a small change of the density could remove them. Ca has +1.14 e with them and about +1.00 without, so its charge is not settled.", "The basins leave out 6% of the cell, where the density is under 0.001 electrons per bohr³ or belongs to no atom.", "The remaining notes are on the crystal's structure and ground state.", "DFT often gives a metal weak moments that the real one lacks, so this one's may not be real."]}, "run_times": {"this_property": ["Our DFT code, r²SCAN single point with Bader charges, 2 runs (18 atoms, 192 k-points, spin-polarised): 84 s to 3.7 min each on 16 vCPUs."]}}